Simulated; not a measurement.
{"formula": "BaTiO3", "space_group": "Amm2", "property": "point defect", "of": {"defect": "K on Ba's site"}, "method": {"name": "r²SCAN supercell at one k-point, searched from several starting structures in PBEsol, relaxed in VASP, given its energies by single points in our DFT code, corrected for its size, and set against HSE06's band edges, with VASP's changes of energy in a larger supercell of 130 atoms", "program": "VASP 6.6.1 for the supercells' structures, with our DFT code for their energies, our DFT code for the band edges and the permittivity, and pydefect 0.10.1 for the correction", "known_error": "Twenty-four acceptors' levels were 0.26 eV from measured ones on average, and mostly too deep; formation energies were 0.5 eV off for Schottky and Frenkel pairs, nearly all in halides, and a like calculation of neutral oxygen vacancies was 0.8 eV off; those tests had no larger supercell, with which 21 acceptors' error fell from 0.22 to 0.16 eV. All those tests but the oxygen vacancies' had VASP's energies for the supercells, and not our DFT code's. The cells weren't relaxed again in our DFT code, which would usually change the energies only slightly."}, "notes": ["Charges from +3 to −1 were calculated, in a supercell of 60 atoms whose images lie 9.8 Å apart. There, at one mean-value k-point, away from Γ, VASP relaxed 41 defect structures with PBEsol, and then, with r²SCAN, the best at each charge that the defect held. A relaxation stops, often at its first step in the second functional, once it is predicted to gain under 4 meV more in the first or 8 meV in the second, and that gain is counted. One that runs out of steps may have up to 50 meV left. The size correction (after Kumagai and Oba) uses a static permittivity taken as 22 to over 200 by axis. In our DFT code's perturbation theory with r²SCAN a polar vibration is imaginary, at 74i cm⁻¹, so the crystal has no static permittivity of its own, and that vibration is taken as real and very soft.", "This K has no valence electron left to give once the defect's charge is −1, so at +1 the further holes are on the host's atoms, some of which may have formed a new bond. Only the nearest neighbours are listed, so longer bonds may be left out. In such a compound of Ti, HSE06's gap may be too wide as well as too narrow, and the levels' depths err with it. The edges' error also passes into the formation energies of charged states, and of those with a shallow or localised carrier.", "The remaining notes are on the crystal's structure and ground state.", "The gap in r²SCAN is typically 20 to 30% too narrow, by our tests."], "caution": "Some of these results are doubtful; see the notes after them.", "structure": {"cell": {"a": 3.963, "b": 5.716, "c": 5.749}, "sites": [["Ba", "2a", 0, 0, 0], ["Ti", "2b", 0.5, 0, 0.4844], ["O", "2a", 0, 0, 0.5181], ["O", "4e", 0.5, 0.243, 0.2713]], "relaxed_in": "r²SCAN", "starting_structure": "a measured one from the Crystallography Open Database"}, "values": {"host_band_gap_eV": 3.75, "stable_charges": [-1], "further_charges_may_be_stable": true, "transition_levels": [], "formation_energy_with_fermi_level_at_valence_band_top_eV": {"-1": 2.02}, "formation_energy_with_fermi_level_in_mid_gap_eV": 0.14, "growth_for_these_energies": {"favours_the_defect": "most", "chemical_potentials_from_elements_at_0_K_eV": {"K": -2.27, "Ba": -5.64}, "in_equilibrium_with": ["O₂ gas at 1000 K and 1 bar", "solid K₂TiO₃ from the Materials Project", "solid K₂Ti₃O₇ (structure by analogy)"]}}, "ground_state": {"method": "r²SCAN", "program": "our DFT code", "energy_above_hull_meV_per_atom": 0, "magnetic_order": "none"}, "notes_on_the_results": {"notes": ["By its imaginary polar vibration the perfect crystal would distort at 0 K, and these numbers are for the undistorted form.", "Aligned by the mean electrostatic potential, HSE06's valence-band top lies 0.71 eV below r²SCAN's, and its conduction-band bottom 0.42 eV above r²SCAN's, whose gap is 2.62 eV with the supercell's settings. Unless it is said below, a deep level stays put while those edges move, so its depth changes by that edge's shift.", "The formation energies and levels are from single points in our DFT code with r²SCAN, at the same k-point, on the structures that VASP relaxed: the perfect cell's and the defect's at charges of +3, +2, +1 and −1, and also as the trapped hole distorts it. The elements' energies are our DFT code's too, as the chemical potentials are. The structures, the spins, the orbitals that decide which states count, the changes in the larger supercell and the relaxation that follows a capture are VASP's. So are r²SCAN's own gap and band edges above.", "With r²SCAN, VASP also relaxed the states that are stable or nearly so in a larger supercell, of 130 atoms whose images lie 12.6 Å apart, and corrected them likewise. That changed their energies by +0.03 eV at +1, +0.03 eV at 0 with the hole trapped, −0.01 eV at 0 with the hole trapped in another way and −0.03 eV at −1. The results include those changes, while the structures, the relaxation that follows a capture and any other state's energy are the first cell's. Counting from the valence-band top, the first cell alone gave (+1/−1) at 0.52 eV. Not all of that is settled.", "At a charge of −1, it has 12 O at 2.81 to 2.98 Å and 2 Ti at 3.39 Å, where Ba had 12 O at 2.77 to 2.98 Å and 2 Ti at 3.42 Å. At a charge of +1, it has 11 O at 2.59 to 2.89 Å, where Ba had 12 O at 2.77 to 2.98 Å (of which 1 O is now 3.22 Å away), and 2 O atoms have moved 0.6 to 0.7 Å off their sites.", "The following capture's numbers are only for information, and aren't settled, since the energy of one of its two charges isn't. At a charge of 0 the defect can capture an electron from the conduction-band bottom, which frees 3.37 eV. The atoms then move, by 2.1 amu^½ Å in mass-weighted distance, and give 0.90 eV to phonons, so the emission peaks at 2.46 eV. Of that relaxation, 0.32 eV is the correction for the cell's size, mostly for the ions' polarisation beyond it. The motion and its forces are only those within the cell. By the forces that set off that motion, the phonons' mean energy is 54 meV, and so the Huang–Rhys factor is 17. That makes the band 0.52 eV wide at half its height in the cold, and 0.59 eV at 300 K. The two states' parabolas cross 1.7 eV up, which is the classical barrier to capture without light. Any error in HSE06's gap passes into these energies. This capture is at the level (0/−1), 0.38 eV above the valence-band top and 3.37 eV below the conduction-band bottom. That isn't among the levels above, since the state at a charge of 0 misses being stable by 0.12 eV where it comes nearest. In that state the hole traps itself. 62% of its orbital is on one O, with 20% in all on three more O nearby. The first O's 2 bonds to Ti, of 1.85 to 2.18 Å, lengthen by between 0.02 and 0.25 Å, its 3 bonds to Ba, of 2.80 to 2.87 Å, change by between −0.01 and +0.02 Å, and its bond to K, of 2.81 Å, shortens by 0.04 Å.", "At a charge of +1, but for the move of the valence-band top to HSE06's, holes are bound hardly more deeply than in the perfect crystal, if at all, and may lie on the host. So that charge isn't counted. Whether a charge more positive than −1 is stable isn't known, since that turns on an energy that this method can't give.", "These numbers aren't settled, and are only for information. With the Fermi level at the valence-band top, the formation energy came out at 1.03 eV at a charge of +1 and 1.64 eV at 0. Counted from the valence-band top, the runs put the level (+1/−1) at 0.49 eV.", "O₂ is taken as no richer than at 1000 K and 1 bar, and all else is at 0 K. With the Fermi level less than 1.73 eV below the conduction-band bottom its energy is below zero, so it would form until it had pushed the Fermi level back."]}, "run_times": {"this_property": ["Our DFT code, r²SCAN single point, 8 runs: from 5 s (5 atoms, 128 k-points) to 82 s (60 atoms, 1 k-point, spin-polarised, charged cell) on 4 vCPUs, summing to 3.2 min.", "Our DFT code, HSE06 single point with band energies (5 atoms, 128 k-points, bands at 1 k-point): 14 s on 16 vCPUs (AMD EPYC).", "Our DFT code, r²SCAN single point with band energies, 2 runs (5 atoms, 250 k-points): 5 s (bands at 4 k-points) and 5 s (bands at 22 k-points) on 4 vCPUs (AMD EPYC).", "Our DFT code, r²SCAN DFPT Γ-point phonons, permittivity and Born charges with their ground state (5 atoms, 128 k-points, further k-points of its own for the field's response): 18 s on 4 vCPUs (AMD EPYC).", "pydefect, finite-size charge corrections, 55 runs: 2 to 4 s each on 4 vCPUs (AMD EPYC), summing to 2.6 min.", "Its runs, timed or not, include those on the perfect crystal, and any on an element, but not those behind its hull of competing phases."]}}